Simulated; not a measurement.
{"material": "ScPd on AlGaAs₂(001)", "family": "metallic compounds on III–V and II–VI semiconductors", "design": {"semiconductor": "AlGaAs2", "face": "(001)", "contact": "ScPd"}, "name": "ScPd on AlGaAs₂(001)", "semiconductor": "AlGaAs2", "semiconductor_face": "(001)", "contact": "ScPd", "contact_structure": "relaxed from COD 1523179", "contact_space_group": "Pm-3m", "spin": "none, so any magnetic order is left out", "terminating_element": null, "segregated_element": null, "method": "Periodic cells of alternating semiconductor and contact, each with two interfaces and its own orientation of the contact, which takes the strain. The learned potential PET-MAD chose each cell's endings and arrangement. Our DFT code then relaxed all but the semiconductor's middle in r²SCAN (PAW, 480 eV). A barrier joins r²SCAN's Fermi level to the bulk's HSE06 band edges through the electrostatic potential in that middle, with spin–orbit coupling in the valence edge. It and the interface energy are means of the cell's two interfaces. The interface energy is against the bulk semiconductor and the strained contact, whose strain energy is the learned potential's, at the chemical potentials given, which are in the middle of any range that is left free, and against the pure element for any added atoms. That with no reservoir has each cell at the potentials that favour it least, of those that the two crystals allow with the difference between the two mixed elements held as given. A relaxation has settled once its forces are under 0.12 eV/Å and the next step promises under 0.03 eV, or once they are under 0.35 eV/Å and two steps have gained under 0.03 eV.", "check_against_measurements": {"summary": "This method failed its comparison with measurements on such contacts. Against 47 published barriers of cleanly laid contacts on III–V crystals, nearly all pure metals and two on an antimony-covered face, it was 0.30 eV off (root mean square), and 0.19 eV too low on average. The difference between two contacts on one crystal was 0.22 eV off, which is worse than the 0.17 eV of predicting none, though the difference between two semiconductors under one metal did beat that. These compounds, the ordered alloys and interface energies are unchecked. So these values are this method's, and aren't known to be a real contact's.", "properties": {}}, "notes": ["arsenic's chemical potential is against its layers as r²SCAN relaxed them, which lie much further apart than in grey arsenic", "every interface is clean and at 0 K; the search lets the outer 3 to 4 Å of each crystal mix, which for a reactive metal can take up most or all of the contact, as that may be only 11 Å thick", "the search is short and can miss the lowest arrangement, and the barriers have no image lowering or band bending", "the k-mesh is shifted to leave out the zone's centre, so states at a band's very edge aren't sampled; a negative barrier means that the Fermi level lies in the band, and its size is rough", "VASP supplied the band edges' small steps from the k-mesh to the true extrema, and the spin–orbit shift", "the two mixed elements' chemical potentials differ as the energies of formation of AlAs and GaAs do, or as nearly as the contact allows", "AlGaAs₂ is an ordered crystal, which stands for the alloy with equal parts", "a parent compound's calculated gap is 0.2 to 0.4 eV too narrow, so this crystal's is probably narrower than the real alloy's"], "caution": "Some of these results are doubtful; see the notes after them.", "electron_barrier_eV": 0.66, "hole_barrier_eV": 1.07, "hse06_band_gap_eV": 1.74, "interface_energy_J_per_m2": 0.1, "interface_energy_with_no_reservoir_J_per_m2": 0.65, "values_are": "means over the cells", "cells_without_a_result": 0, "barrier_standard_error_eV": 0.07, "barrier_standard_error_is": "from the 0.14 eV by which such a contact's cells usually scatter", "chemical_potentials_against_the_elements_eV": {"Al": -0.79, "Ga": -0.45, "As": -0.45, "Sc": -0.93, "Pd": -0.93}, "cells": [{"contact_face": "(111)", "contact_strains_percent": [3.5, -0.5], "area_angstrom2": 96.7, "formula": "Al24As54Ga24Pd30Sc36", "electron_barrier_eV": 0.58, "hole_barrier_eV": 1.16, "interface_energy_J_per_m2": 0.02, "rough_electron_barriers_at_the_semiconductors_upper_and_lower_faces_from_the_field_in_its_middle_eV": [0.65, 0.51], "k_mesh": [4, 2, 1], "largest_force_eV_per_angstrom": 0.096, "relaxation_settled": true, "thickest_mixed_layer_angstrom": 1.7, "contact_atoms": 66, "contact_atoms_over_3.6_angstrom_from_the_semiconductors": 34, "structure_from_the_learned_potential": {"lattice_angstrom": [[-8.029, 0.0, 0.0], [-4.015, -12.044, 0.0], [0.298, 4.758, 36.631]], "species": ["Pd", "Pd", "Pd", "Pd", "Pd", "Sc", "Sc", "Sc", "Sc", "Sc", "Pd", "Pd", "Pd", "Pd", "Pd", "Sc", "Sc", "Sc", "Sc", "Sc", "As", "As", "As", "As", "As", "As", "Al", "Al", "Al", "Al", "Al", "Al", "As", "As", "As", "As", "As", "As", "Ga", "Ga", "Ga", "Ga", "Ga", "Ga", "As", "As", "As", "As", "As", "As", "Al", "Al", "Al", "Al", "Al", "Al", "As", "As", "As", "As", "As", "As", "Ga", "Ga", "Ga", "Ga", "Ga", "Ga", "As", "As", "As", "As", "As", "As", "Al", "Al", "Al", "Al", "Al", "Al", "As", "As", "As", "As", "As", "As", "Ga", "Ga", "Ga", "Ga", "Ga", "Ga", "As", "As", "As", "As", "As", "As", "Al", "Al", "Al", "Al", "Al", "Al", "As", "As", "As", "As", "As", "As", "Ga", "Ga", "Ga", "Ga", "Ga", "Ga", "Sc", "As", "As", "Sc", "Sc", "As", "As", "Sc", "Sc", "Sc", "As", "As", "Pd", "Pd", "Pd", "Pd", "Pd", "Sc", "Sc", "Sc", "Sc", "Sc", "Pd", "Pd", "Pd", "Pd", "Pd", "Sc", "Sc", "Sc", "Sc", "Sc", "Pd", "Pd", "Pd", "Pd", "Pd", "Sc", "Sc", "Sc", "Sc", "Sc", "Pd", "Pd", "Pd", "Pd", "Pd", "Sc", "Sc", "Sc", "Sc", "Sc"], "cartesian_positions_angstrom": [[-8.077, -8.503, -15.432], [-8.092, -3.479, -15.526], [-4.074, -5.986, -15.422], [-3.98, -10.741, -15.252], [-3.996, -1.216, -15.246], [-9.436, -5.99, -14.784], [-5.371, -3.637, -14.575], [-5.37, -8.323, -14.54], [-1.363, -1.03, -14.353], [-9.378, -10.946, -14.271], [-10.686, -8.349, -13.896], [-2.659, -3.618, -13.921], [-6.804, -5.961, -13.956], [-6.692, -1.329, -13.746], [-6.665, -10.635, -13.697], [-8.051, -8.245, -12.76], [-8.057, -3.665, -12.801], [-3.938, -6.0, -12.442], [-4.013, -1.756, -12.265], [-4.013, -10.265, -12.261], [-1.958, -0.047, -11.554], [-10.0, -11.991, -11.542], [-5.803, -3.995, -11.499], [-5.784, -8.043, -11.477], [-2.172, -4.007, -11.349], [-10.214, -8.021, -11.326], [-6.069, -10.076, -9.975], [-6.065, -1.961, -9.976], [-5.966, -6.012, -9.964], [-1.991, -1.982, -9.903], [-10.023, -10.051, -9.896], [-2.039, -6.007, -9.862], [-7.997, -6.018, -8.569], [-4.041, -1.952, -8.545], [-4.044, -10.083, -8.546], [-8.022, -2.018, -8.52], [-8.022, -10.016, -8.518], [-4.03, -6.014, -8.47], [-8.012, -4.034, -7.093], [-4.022, -8.053, -7.096], [-8.013, -8.001, -7.091], [-4.021, -3.982, -7.093], [-8.031, -12.025, -7.079], [-8.031, -0.007, -7.08], [-10.032, -8.034, -5.694], [-2.0, -4.009, -5.693], [-6.018, -8.035, -5.675], [-6.019, -4.007, -5.675], [-10.038, -12.041, -5.676], [-6.022, -12.048, -5.675], [-10.037, -10.037, -4.256], [-2.007, -6.022, -4.256], [-6.022, -10.037, -4.256], [-6.022, -6.022, -4.256], [-6.022, -2.007, -4.256], [-2.007, -2.007, -4.256], [-8.029, -10.037, -2.844], [-8.029, -6.022, -2.844], [-4.015, -10.037, -2.844], [-4.015, -6.022, -2.844], [-4.015, -2.007, -2.844], [-8.029, -2.007, -2.844], [-8.029, -8.029, -1.422], [-8.029, -4.015, -1.422], [-4.015, -8.029, -1.422], [-4.015, -4.015, -1.422], [-8.029, -12.044, -1.422], [0.0, 0.0, -1.422], [-10.037, -8.029, 0.0], [-2.007, -4.015, 0.0], [-6.022, -8.029, 0.0], [-6.022, -4.015, 0.0], [-10.037, -12.044, 0.0], [-6.022, -12.044, 0.0], [-10.037, -10.037, 1.411], [-2.007, -6.022, 1.411], [-6.022, -10.037, 1.411], [-6.022, -6.022, 1.411], [-6.022, -2.007, 1.411], [-2.007, -2.007, 1.411], [-8.029, -10.037, 2.822], [-8.029, -6.022, 2.822], [-4.015, -10.037, 2.822], [-4.015, -6.022, 2.822], [-4.015, -2.007, 2.822], [-8.029, -2.007, 2.822], [-8.029, -8.029, 4.245], [-8.029, -4.015, 4.245], [-4.015, -8.029, 4.245], [-4.015, -4.015, 4.245], [-8.029, -12.044, 4.245], [0.0, 0.0, 4.245], [-10.006, -7.984, 5.69], [-1.976, -4.066, 5.688], [-6.042, -8.035, 5.688], [-6.042, -4.014, 5.688], [-10.044, -12.021, 5.677], [-6.026, -12.078, 5.678], [-10.0, -9.991, 7.046], [-1.971, -2.064, 7.05], [-6.086, -10.066, 7.058], [-6.089, -1.986, 7.059], [-5.99, -6.024, 7.102], [-9.909, -6.024, 7.173], [-4.028, -9.97, 8.376], [-4.03, -2.091, 8.375], [-3.95, -6.037, 8.452], [-8.062, -9.931, 8.593], [-8.062, -2.14, 8.605], [-7.886, -6.024, 8.748], [-4.083, -0.089, 9.676], [-4.088, -11.969, 9.677], [-4.494, -8.018, 9.805], [-4.465, -4.051, 9.799], [-6.902, -4.1, 10.186], [-6.939, -7.984, 10.186], [-8.752, -6.076, 11.464], [-6.132, -0.324, 11.368], [-6.144, -11.726, 11.37], [-8.591, -9.885, 11.454], [-8.589, -2.161, 11.439], [-2.71, -8.188, 11.56], [-2.68, -3.882, 11.536], [-3.846, -1.466, 12.516], [-3.764, -6.022, 12.736], [-3.844, -10.609, 12.524], [-7.359, -4.037, 12.956], [-7.38, -8.061, 13.05], [-1.371, -0.772, 13.712], [-9.402, -11.299, 13.732], [-4.83, -8.336, 13.807], [-4.855, -3.716, 13.811], [-9.133, -6.017, 14.162], [-6.752, -1.542, 14.307], [-6.757, -10.533, 14.322], [-10.193, -8.487, 14.425], [-2.165, -3.566, 14.4], [-6.431, -6.035, 14.625], [-3.718, -6.033, 15.525], [-3.896, -10.813, 15.348], [-3.906, -1.247, 15.354], [-7.791, -3.776, 15.832], [-7.8, -8.297, 15.867], [-5.032, -3.631, 16.441], [-1.195, -1.118, 16.351], [-9.22, -10.933, 16.389], [-5.039, -8.445, 16.446], [-9.177, -6.023, 16.792], [-6.518, -1.244, 17.192], [-6.526, -10.82, 17.182], [-10.478, -8.516, 17.355], [-6.393, -6.035, 17.438], [-2.454, -3.512, 17.279], [-3.823, -6.073, 18.398], [-7.772, -3.578, 18.419], [-3.817, -1.207, 18.275], [-3.81, -10.844, 18.255], [-7.77, -8.466, 18.465], [-5.127, -3.658, 19.306], [-1.164, -1.166, 19.128], [-9.186, -10.861, 19.254], [-5.085, -8.401, 19.404], [-9.106, -6.098, 19.586], [-10.459, -8.452, 20.241], [-6.428, -6.046, 20.291], [-2.437, -3.697, 20.104], [-6.454, -1.196, 20.085], [-6.45, -10.816, 20.089]]}, "structure_relaxed_in_r2scan": {"lattice_angstrom": [[-8.029, 0.0, 0.0], [-4.015, -12.044, 0.0], [0.301, 4.73, 36.626]], "species": ["Pd", "Pd", "Pd", "Pd", "Pd", "Sc", "Sc", "Sc", "Sc", "Sc", "Pd", "Pd", "Pd", "Pd", "Pd", "Sc", "Sc", "Sc", "Sc", "Sc", "As", "As", "As", "As", "As", "As", "Al", "Al", "Al", "Al", "Al", "Al", "As", "As", "As", "As", "As", "As", "Ga", "Ga", "Ga", "Ga", "Ga", "Ga", "As", "As", "As", "As", "As", "As", "Al", "Al", "Al", "Al", "Al", "Al", "As", "As", "As", "As", "As", "As", "Ga", "Ga", "Ga", "Ga", "Ga", "Ga", "As", "As", "As", "As", "As", "As", "Al", "Al", "Al", "Al", "Al", "Al", "As", "As", "As", "As", "As", "As", "Ga", "Ga", "Ga", "Ga", "Ga", "Ga", "As", "As", "As", "As", "As", "As", "Al", "Al", "Al", "Al", "Al", "Al", "As", "As", "As", "As", "As", "As", "Ga", "Ga", "Ga", "Ga", "Ga", "Ga", "Sc", "As", "As", "Sc", "Sc", "As", "As", "Sc", "Sc", "Sc", "As", "As", "Pd", "Pd", "Pd", "Pd", "Pd", "Sc", "Sc", "Sc", "Sc", "Sc", "Pd", "Pd", "Pd", "Pd", "Pd", "Sc", "Sc", "Sc", "Sc", "Sc", "Pd", "Pd", "Pd", "Pd", "Pd", "Sc", "Sc", "Sc", "Sc", "Sc", "Pd", "Pd", "Pd", "Pd", "Pd", "Sc", "Sc", "Sc", "Sc", "Sc"], "cartesian_positions_angstrom": [[-8.102, -8.529, -15.42], [-8.108, -3.441, -15.533], [-4.061, -5.999, -15.402], [-3.993, -10.734, -15.211], [-4.005, -1.198, -15.202], [-9.413, -5.988, -14.863], [-5.378, -3.628, -14.619], [-5.377, -8.313, -14.547], [-1.378, -1.021, -14.343], [-9.391, -10.948, -14.259], [-10.672, -8.31, -13.872], [-2.652, -3.654, -13.91], [-6.793, -5.953, -13.98], [-6.704, -1.359, -13.723], [-6.671, -10.601, -13.672], [-8.051, -8.191, -12.756], [-8.046, -3.719, -12.811], [-3.98, -5.995, -12.518], [-4.035, -1.77, -12.302], [-4.03, -10.252, -12.3], [-1.962, -0.073, -11.539], [-10.002, -11.975, -11.522], [-5.795, -3.97, -11.462], [-5.78, -8.063, -11.443], [-2.192, -4.013, -11.325], [-10.246, -8.032, -11.296], [-6.072, -10.108, -9.986], [-6.068, -1.94, -9.978], [-5.957, -6.012, -9.978], [-1.987, -1.984, -9.91], [-10.02, -10.063, -9.897], [-2.03, -6.015, -9.877], [-7.988, -6.019, -8.566], [-4.04, -1.962, -8.534], [-4.048, -10.085, -8.532], [-8.022, -2.01, -8.51], [-8.019, -10.033, -8.51], [-4.023, -6.016, -8.46], [-8.013, -4.031, -7.107], [-4.022, -8.054, -7.105], [-8.011, -8.009, -7.108], [-4.021, -3.986, -7.099], [-8.028, -12.04, -7.084], [-8.03, -0.004, -7.083], [-10.032, -8.033, -5.687], [-2.002, -4.01, -5.684], [-6.019, -8.033, -5.667], [-6.02, -4.01, -5.666], [-10.037, -12.042, -5.664], [-6.022, -12.046, -5.662], [-10.037, -10.037, -4.256], [-2.007, -6.022, -4.256], [-6.022, -10.037, -4.256], [-6.022, -6.022, -4.256], [-6.022, -2.007, -4.256], [-2.007, -2.007, -4.256], [-8.029, -10.037, -2.844], [-8.029, -6.022, -2.844], [-4.015, -10.037, -2.844], [-4.015, -6.022, -2.844], [-4.015, -2.007, -2.844], [-8.029, -2.007, -2.844], [-8.029, -8.029, -1.422], [-8.029, -4.015, -1.422], [-4.015, -8.029, -1.422], [-4.015, -4.015, -1.422], [-8.029, -12.044, -1.422], [0.0, 0.0, -1.422], [-10.037, -8.029, 0.0], [-2.007, -4.015, 0.0], [-6.022, -8.029, 0.0], [-6.022, -4.015, 0.0], [-10.037, -12.044, 0.0], [-6.022, -12.044, 0.0], [-10.037, -10.037, 1.411], [-2.007, -6.022, 1.411], [-6.022, -10.037, 1.411], [-6.022, -6.022, 1.411], [-6.022, -2.007, 1.411], [-2.007, -2.007, 1.411], [-8.029, -10.037, 2.822], [-8.029, -6.022, 2.822], [-4.015, -10.037, 2.822], [-4.015, -6.022, 2.822], [-4.015, -2.007, 2.822], [-8.029, -2.007, 2.822], [-8.029, -8.029, 4.245], [-8.029, -4.015, 4.245], [-4.015, -8.029, 4.245], [-4.015, -4.015, 4.245], [-8.029, -12.044, 4.245], [0.0, 0.0, 4.245], [-10.009, -7.982, 5.674], [-1.982, -4.059, 5.672], [-6.036, -8.036, 5.666], [-6.035, -4.012, 5.666], [-10.043, -12.022, 5.655], [-6.028, -12.072, 5.652], [-10.008, -9.999, 7.047], [-1.981, -2.046, 7.051], [-6.074, -10.073, 7.057], [-6.077, -1.979, 7.062], [-5.973, -6.024, 7.093], [-9.89, -6.018, 7.183], [-4.024, -9.965, 8.378], [-4.027, -2.084, 8.385], [-3.934, -6.029, 8.427], [-8.056, -9.955, 8.537], [-8.06, -2.102, 8.544], [-7.86, -6.014, 8.697], [-4.093, -0.081, 9.699], [-4.086, -11.965, 9.689], [-4.506, -7.997, 9.81], [-4.477, -4.062, 9.812], [-6.959, -4.025, 10.118], [-6.996, -8.033, 10.088], [-8.739, -6.086, 11.482], [-6.153, -0.35, 11.382], [-6.15, -11.703, 11.375], [-8.585, -9.848, 11.483], [-8.59, -2.19, 11.468], [-2.675, -8.152, 11.531], [-2.647, -3.935, 11.521], [-3.846, -1.514, 12.541], [-3.821, -6.033, 12.743], [-3.846, -10.547, 12.55], [-7.396, -4.036, 13.058], [-7.422, -8.058, 13.15], [-1.381, -0.774, 13.7], [-9.413, -11.282, 13.728], [-4.915, -8.332, 13.903], [-4.936, -3.706, 13.883], [-9.159, -6.016, 14.177], [-6.758, -1.512, 14.323], [-6.773, -10.557, 14.345], [-10.203, -8.484, 14.427], [-2.168, -3.564, 14.388], [-6.43, -6.034, 14.701], [-3.709, -6.035, 15.533], [-3.929, -10.83, 15.335], [-3.925, -1.237, 15.337], [-7.781, -3.782, 15.827], [-7.789, -8.291, 15.87], [-5.026, -3.631, 16.493], [-1.194, -1.126, 16.328], [-9.223, -10.919, 16.386], [-5.03, -8.449, 16.511], [-9.174, -6.02, 16.8], [-6.523, -1.25, 17.217], [-6.542, -10.818, 17.217], [-10.445, -8.48, 17.389], [-6.411, -6.044, 17.499], [-2.433, -3.527, 17.278], [-3.794, -6.07, 18.422], [-7.788, -3.585, 18.438], [-3.799, -1.214, 18.258], [-3.801, -10.84, 18.246], [-7.772, -8.46, 18.498], [-5.108, -3.653, 19.312], [-1.139, -1.154, 19.056], [-9.16, -10.882, 19.203], [-5.081, -8.412, 19.403], [-9.108, -6.126, 19.595], [-10.465, -8.471, 20.258], [-6.412, -6.05, 20.313], [-2.445, -3.705, 20.117], [-6.433, -1.206, 20.048], [-6.447, -10.827, 20.092]]}}, {"contact_face": "(100)", "contact_strains_percent": [-3.6, -3.6], "area_angstrom2": 80.6, "formula": "Al20As46Ga20Pd32Sc38", "electron_barrier_eV": 0.75, "hole_barrier_eV": 0.99, "interface_energy_J_per_m2": 0.02, "k_mesh": [4, 4, 1], "largest_force_eV_per_angstrom": 0.066, "relaxation_settled": true, "thickest_mixed_layer_angstrom": 3.8, "contact_atoms": 70, "contact_atoms_over_3.6_angstrom_from_the_semiconductors": 41, "structure_from_the_learned_potential": {"lattice_angstrom": [[4.015, 8.029, 0.0], [-8.029, 4.015, 0.0], [-0.658, -0.843, 39.817]], "species": ["Pd", "Pd", "Pd", "Pd", "Pd", "Pd", "Pd", "Pd", "As", "Sc", "Sc", "Sc", "Sc", "Sc", "Sc", "As", "As", "Sc", "As", "As", "As", "Al", "Al", "Al", "Al", "Al", "As", "As", "As", "As", "As", "Ga", "Ga", "Ga", "Ga", "Ga", "As", "As", "As", "As", "As", "Al", "Al", "Al", "Al", "Al", "As", "As", "As", "As", "As", "Ga", "Ga", "Ga", "Ga", "Ga", "As", "As", "As", "As", "As", "Al", "Al", "Al", "Al", "Al", "As", "As", "As", "As", "As", "Ga", "Ga", "Ga", "Ga", "Ga", "As", "As", "As", "As", "As", "Al", "Al", "Al", "Al", "Al", "As", "As", "As", "As", "As", "Sc", "Ga", "Ga", "Ga", "Sc", "Ga", "As", "As", "As", "As", "Sc", "Sc", "Sc", "Sc", "Sc", "As", "Ga", "Pd", "Pd", "Pd", "Pd", "Pd", "Pd", "Pd", "Pd", "Sc", "Sc", "Sc", "Sc", "Sc", "Sc", "Sc", "Sc", "Pd", "Pd", "Pd", "Pd", "Pd", "Pd", "Pd", "Pd", "Sc", "Sc", "Sc", "Sc", "Sc", "Sc", "Sc", "Sc", "Pd", "Pd", "Pd", "Pd", "Pd", "Pd", "Pd", "Pd", "Sc", "Sc", "Sc", "Sc", "Sc", "Sc", "Sc", "Sc"], "cartesian_positions_angstrom": [[-1.242, 9.593, -15.326], [2.623, 7.761, -15.26], [-4.503, 8.452, -15.187], [-6.456, 4.717, -15.198], [-0.09, 6.555, -15.174], [-3.556, 5.371, -15.18], [-2.357, 2.545, -14.923], [0.637, 3.553, -14.847], [-3.387, 10.457, -13.901], [-1.528, 5.069, -13.413], [-4.624, 3.468, -13.422], [1.966, 5.898, -13.323], [-4.96, 6.656, -13.151], [-0.335, 1.129, -13.103], [-0.186, 8.394, -13.099], [-2.394, 7.244, -12.022], [-6.166, 4.514, -11.495], [-3.306, 9.726, -11.351], [1.908, 7.934, -11.372], [-2.334, 3.578, -11.388], [2.036, 4.219, -11.29], [-4.556, 2.462, -10.787], [-2.116, 5.777, -10.074], [-5.956, 6.214, -9.826], [-1.858, 1.798, -9.782], [1.95, 6.09, -9.734], [-3.879, 10.057, -8.65], [-0.152, 5.987, -8.548], [-3.96, 6.038, -8.484], [-3.931, 1.999, -8.468], [0.103, 2.027, -8.423], [-3.992, 8.104, -7.137], [-3.977, 11.989, -7.112], [-0.075, 7.98, -7.102], [-4.006, 4.037, -7.071], [-0.02, 4.045, -7.042], [-6.014, 4.003, -5.664], [2.029, 4.028, -5.689], [1.996, 8.017, -5.719], [-2.015, 4.016, -5.642], [-2.032, 8.04, -5.657], [-2.007, 10.037, -4.256], [-6.022, 6.022, -4.256], [2.007, 6.022, -4.256], [-2.007, 2.007, -4.256], [-2.007, 6.022, -4.256], [0.0, 10.037, -2.844], [-4.015, 6.022, -2.844], [-4.015, 10.037, -2.844], [0.0, 2.007, -2.844], [0.0, 6.022, -2.844], [-4.015, 4.015, -1.422], [-4.015, 8.029, -1.422], [0.0, 0.0, -1.422], [0.0, 4.015, -1.422], [0.0, 8.029, -1.422], [-6.022, 4.015, 0.0], [2.007, 4.015, 0.0], [2.007, 8.029, 0.0], [-2.007, 4.015, 0.0], [-2.007, 8.029, 0.0], [-2.007, 10.037, 1.411], [-6.022, 6.022, 1.411], [2.007, 6.022, 1.411], [-2.007, 2.007, 1.411], [-2.007, 6.022, 1.411], [0.0, 10.037, 2.822], [-4.015, 6.022, 2.822], [-4.015, 10.037, 2.822], [0.0, 2.007, 2.822], [0.0, 6.022, 2.822], [-4.015, 4.015, 4.245], [-4.015, 8.029, 4.245], [0.0, 0.0, 4.245], [0.0, 4.015, 4.245], [0.0, 8.029, 4.245], [-6.032, 3.963, 5.7], [2.016, 3.967, 5.691], [2.03, 8.052, 5.659], [-2.0, 4.129, 5.666], [-2.034, 7.987, 5.679], [-2.043, 2.118, 6.961], [1.945, 6.005, 7.023], [-6.047, 5.959, 7.105], [-2.028, 9.953, 7.092], [-1.98, 6.068, 7.208], [0.031, 9.826, 8.382], [-0.117, 1.971, 8.534], [0.077, 6.21, 8.572], [-4.085, 9.977, 8.564], [-4.039, 5.955, 8.686], [1.914, 8.129, 9.475], [0.398, 4.131, 9.792], [-4.341, 3.638, 9.888], [-4.647, 8.21, 10.263], [-6.146, 5.754, 10.343], [-3.334, 11.136, 10.661], [-2.874, 2.006, 11.499], [-1.158, 5.307, 11.576], [2.287, 6.605, 11.733], [-2.477, 8.913, 11.801], [-3.385, 6.513, 12.442], [-0.099, 7.729, 12.409], [1.177, 4.331, 12.55], [-5.155, 3.101, 12.552], [-0.691, 0.861, 12.695], [-6.031, 5.734, 13.063], [-1.98, 3.678, 13.254], [-3.108, 1.609, 14.275], [-0.979, 5.822, 14.333], [1.964, 6.778, 14.325], [-2.069, 8.749, 14.354], [-3.92, 4.693, 14.628], [-4.969, 7.727, 14.642], [-7.057, 3.706, 14.686], [-0.066, 2.761, 14.715], [-1.116, 0.684, 16.179], [-4.038, 9.751, 16.151], [-4.994, 2.626, 16.134], [-0.01, 7.743, 16.012], [0.994, 4.822, 16.14], [-6.014, 5.729, 16.15], [-2.924, 6.764, 16.15], [-2.018, 3.719, 16.237], [0.026, 2.725, 17.856], [-7.03, 3.718, 17.857], [-4.044, 4.738, 17.84], [-3.044, 1.701, 17.99], [1.976, 6.736, 17.929], [-5.017, 7.738, 17.872], [-2.007, 8.736, 17.884], [-0.986, 5.755, 17.937], [-0.991, 0.704, 19.587], [-4.017, 9.732, 19.595], [-5.048, 2.734, 19.591], [-0.025, 7.731, 19.612], [1.016, 4.726, 19.612], [-6.013, 5.729, 19.59], [-3.022, 6.728, 19.624], [-2.019, 3.757, 19.609], [-0.028, 2.734, 21.237], [-7.07, 3.706, 21.316], [-3.996, 4.741, 21.358], [-2.991, 1.751, 21.229], [2.032, 6.735, 21.354], [-4.982, 7.731, 21.351], [-2.078, 8.709, 21.367], [-1.027, 5.71, 21.388], [-1.038, 0.836, 23.056], [-4.038, 9.766, 23.072], [-4.99, 2.698, 22.944], [0.021, 7.771, 22.982], [1.006, 4.659, 23.017], [-6.084, 5.72, 23.003], [-3.008, 6.653, 23.187], [-2.0, 3.703, 23.153]]}, "structure_relaxed_in_r2scan": {"lattice_angstrom": [[4.015, 8.029, 0.0], [-8.029, 4.015, 0.0], [-0.657, -0.844, 39.84]], "species": ["Pd", "Pd", "Pd", "Pd", "Pd", "Pd", "Pd", "Pd", "As", "Sc", "Sc", "Sc", "Sc", "Sc", "Sc", "As", "As", "Sc", "As", "As", "As", "Al", "Al", "Al", "Al", "Al", "As", "As", "As", "As", "As", "Ga", "Ga", "Ga", "Ga", "Ga", "As", "As", "As", "As", "As", "Al", "Al", "Al", "Al", "Al", "As", "As", "As", "As", "As", "Ga", "Ga", "Ga", "Ga", "Ga", "As", "As", "As", "As", "As", "Al", "Al", "Al", "Al", "Al", "As", "As", "As", "As", "As", "Ga", "Ga", "Ga", "Ga", "Ga", "As", "As", "As", "As", "As", "Al", "Al", "Al", "Al", "Al", "As", "As", "As", "As", "As", "Sc", "Ga", "Ga", "Ga", "Sc", "Ga", "As", "As", "As", "As", "Sc", "Sc", "Sc", "Sc", "Sc", "As", "Ga", "Pd", "Pd", "Pd", "Pd", "Pd", "Pd", "Pd", "Pd", "Sc", "Sc", "Sc", "Sc", "Sc", "Sc", "Sc", "Sc", "Pd", "Pd", "Pd", "Pd", "Pd", "Pd", "Pd", "Pd", "Sc", "Sc", "Sc", "Sc", "Sc", "Sc", "Sc", "Sc", "Pd", "Pd", "Pd", "Pd", "Pd", "Pd", "Pd", "Pd", "Sc", "Sc", "Sc", "Sc", "Sc", "Sc", "Sc", "Sc"], "cartesian_positions_angstrom": [[-1.28, 9.697, -15.272], [2.675, 7.678, -15.299], [-4.562, 8.551, -15.175], [-6.434, 4.642, -15.23], [-0.083, 6.518, -15.158], [-3.523, 5.363, -15.174], [-2.313, 2.484, -14.886], [0.631, 3.49, -14.812], [-3.375, 10.467, -13.911], [-1.5, 5.046, -13.409], [-4.548, 3.491, -13.413], [1.933, 5.875, -13.315], [-4.919, 6.668, -13.174], [-0.29, 1.071, -13.163], [-0.209, 8.37, -13.114], [-2.394, 7.265, -11.975], [-6.158, 4.498, -11.479], [-3.312, 9.773, -11.37], [1.943, 7.926, -11.37], [-2.337, 3.623, -11.326], [1.986, 4.198, -11.279], [-4.561, 2.526, -10.758], [-2.128, 5.797, -10.054], [-5.962, 6.205, -9.827], [-1.858, 1.797, -9.797], [1.936, 6.084, -9.747], [-3.901, 10.058, -8.638], [-0.153, 5.996, -8.536], [-3.971, 6.043, -8.467], [-3.92, 1.986, -8.462], [0.098, 2.027, -8.422], [-4.007, 8.106, -7.141], [-3.984, 11.991, -7.116], [-0.08, 7.984, -7.096], [-4.002, 4.022, -7.081], [-0.026, 4.043, -7.046], [-6.014, 4.001, -5.664], [2.019, 4.027, -5.68], [1.994, 8.02, -5.708], [-2.018, 4.019, -5.637], [-2.045, 8.04, -5.652], [-2.007, 10.037, -4.256], [-6.022, 6.022, -4.256], [2.007, 6.022, -4.256], [-2.007, 2.007, -4.256], [-2.007, 6.022, -4.256], [0.0, 10.037, -2.844], [-4.015, 6.022, -2.844], [-4.015, 10.037, -2.844], [0.0, 2.007, -2.844], [0.0, 6.022, -2.844], [-4.015, 4.015, -1.422], [-4.015, 8.029, -1.422], [0.0, 0.0, -1.422], [0.0, 4.015, -1.422], [0.0, 8.029, -1.422], [-6.022, 4.015, 0.0], [2.007, 4.015, 0.0], [2.007, 8.029, 0.0], [-2.007, 4.015, 0.0], [-2.007, 8.029, 0.0], [-2.007, 10.037, 1.411], [-6.022, 6.022, 1.411], [2.007, 6.022, 1.411], [-2.007, 2.007, 1.411], [-2.007, 6.022, 1.411], [0.0, 10.037, 2.822], [-4.015, 6.022, 2.822], [-4.015, 10.037, 2.822], [0.0, 2.007, 2.822], [0.0, 6.022, 2.822], [-4.015, 4.015, 4.245], [-4.015, 8.029, 4.245], [0.0, 0.0, 4.245], [0.0, 4.015, 4.245], [0.0, 8.029, 4.245], [-6.039, 3.955, 5.68], [2.015, 3.966, 5.673], [2.027, 8.041, 5.643], [-2.0, 4.126, 5.648], [-2.036, 7.985, 5.656], [-2.049, 2.108, 6.947], [1.946, 5.999, 7.028], [-6.057, 5.949, 7.088], [-2.041, 9.945, 7.088], [-1.982, 6.064, 7.195], [0.021, 9.803, 8.355], [-0.113, 1.98, 8.497], [0.068, 6.229, 8.548], [-4.088, 9.976, 8.568], [-4.056, 5.93, 8.607], [1.914, 8.156, 9.485], [0.318, 4.147, 9.806], [-4.272, 3.637, 9.869], [-4.663, 8.266, 10.355], [-6.121, 5.777, 10.332], [-3.324, 11.168, 10.667], [-2.803, 1.992, 11.474], [-1.22, 5.337, 11.566], [2.272, 6.594, 11.679], [-2.414, 8.973, 11.763], [-3.407, 6.615, 12.498], [-0.095, 7.73, 12.385], [1.146, 4.35, 12.54], [-5.076, 3.09, 12.557], [-0.649, 0.833, 12.731], [-6.011, 5.734, 13.046], [-1.956, 3.682, 13.255], [-3.074, 1.606, 14.26], [-0.995, 5.824, 14.361], [2.005, 6.766, 14.292], [-2.118, 8.799, 14.328], [-3.947, 4.687, 14.604], [-5.044, 7.669, 14.64], [-6.958, 3.78, 14.66], [-0.023, 2.759, 14.701], [-1.107, 0.674, 16.182], [-4.032, 9.761, 16.049], [-4.973, 2.626, 16.157], [-0.006, 7.749, 16.002], [1.002, 4.84, 16.157], [-6.008, 5.731, 16.241], [-2.931, 6.773, 16.141], [-2.007, 3.72, 16.237], [0.023, 2.727, 17.88], [-7.026, 3.704, 17.852], [-4.018, 4.735, 17.851], [-3.018, 1.717, 18.014], [1.988, 6.741, 17.955], [-5.003, 7.752, 17.863], [-2.003, 8.739, 17.868], [-0.992, 5.75, 17.935], [-0.988, 0.7, 19.602], [-4.008, 9.736, 19.581], [-5.044, 2.728, 19.614], [-0.026, 7.729, 19.62], [1.026, 4.731, 19.614], [-5.995, 5.723, 19.603], [-3.015, 6.738, 19.624], [-2.018, 3.767, 19.63], [-0.014, 2.718, 21.238], [-7.053, 3.729, 21.357], [-3.982, 4.763, 21.407], [-2.99, 1.732, 21.251], [2.012, 6.757, 21.363], [-4.969, 7.707, 21.367], [-2.059, 8.689, 21.386], [-1.041, 5.734, 21.415], [-1.035, 0.826, 23.092], [-4.036, 9.753, 22.987], [-4.971, 2.694, 22.95], [0.012, 7.771, 23.063], [0.99, 4.668, 22.98], [-6.067, 5.728, 23.058], [-3.006, 6.674, 23.264], [-2.0, 3.7, 23.159]]}}, {"contact_face": "(110)", "contact_strains_percent": [5.6, -0.5], "area_angstrom2": 96.7, "formula": "Al24As54Ga24Pd35Sc37", "electron_barrier_eV": 0.62, "hole_barrier_eV": 1.12, "interface_energy_J_per_m2": 0.12, "k_mesh": [4, 2, 1], "largest_force_eV_per_angstrom": 0.083, "relaxation_settled": true, "thickest_mixed_layer_angstrom": 2.9, "contact_atoms": 72, "contact_atoms_over_3.6_angstrom_from_the_semiconductors": 38, "structure_from_the_learned_potential": {"lattice_angstrom": [[8.029, 0.0, 0.0], [0.0, 12.044, 0.0], [-2.549, -5.77, 37.644]], "species": ["Sc", "Sc", "Sc", "Sc", "Sc", "Sc", "Pd", "Pd", "Pd", "Pd", "Pd", "Pd", "Pd", "Pd", "Pd", "Pd", "Pd", "Sc", "Sc", "Pd", "Sc", "Sc", "Sc", "Sc", "Sc", "As", "As", "As", "As", "As", "As", "Al", "Al", "Al", "Al", "Al", "Al", "As", "As", "As", "As", "As", "As", "Ga", "Ga", "Ga", "Ga", "Ga", "Ga", "As", "As", "As", "As", "As", "As", "Al", "Al", "Al", "Al", "Al", "Al", "As", "As", "As", "As", "As", "As", "Ga", "Ga", "Ga", "Ga", "Ga", "Ga", "As", "As", "As", "As", "As", "As", "Al", "Al", "Al", "Al", "Al", "Al", "As", "As", "As", "As", "As", "As", "Ga", "Ga", "Ga", "Ga", "Ga", "Ga", "As", "As", "As", "As", "As", "As", "Al", "Al", "Al", "Al", "Al", "Al", "As", "As", "As", "As", "As", "As", "Ga", "Ga", "Ga", "Ga", "Ga", "Ga", "Sc", "As", "As", "Pd", "Sc", "Pd", "As", "Sc", "Sc", "Sc", "Sc", "Pd", "As", "Pd", "As", "Pd", "As", "Sc", "Pd", "Sc", "Pd", "Sc", "Pd", "Sc", "Pd", "Sc", "Pd", "Pd", "Sc", "Sc", "Pd", "Sc", "Pd", "Sc", "Pd", "Sc", "Pd", "Sc", "Pd", "Sc", "Pd", "Sc", "Pd", "Sc", "Pd", "Sc", "Pd", "Sc", "Pd", "Sc", "Pd", "Sc", "Pd"], "cartesian_positions_angstrom": [[7.993, 6.056, -16.018], [2.722, 10.07, -15.864], [5.293, 1.941, -15.746], [2.719, 4.005, -15.813], [8.005, 0.01, -15.816], [5.291, 8.059, -15.748], [7.943, 9.184, -15.764], [0.089, 2.845, -15.73], [2.728, 6.889, -15.786], [5.235, 5.195, -15.636], [5.331, 11.051, -15.572], [2.667, 0.978, -15.671], [6.835, 7.002, -13.798], [1.208, 5.077, -13.831], [3.998, 9.085, -13.69], [3.952, 3.074, -13.69], [6.816, 1.076, -13.696], [6.68, 4.0, -13.737], [1.366, 8.046, -13.762], [1.25, 10.962, -13.76], [4.003, 0.001, -13.296], [6.699, 10.052, -13.232], [1.356, 1.997, -13.257], [4.029, 6.027, -12.83], [0.013, 6.03, -11.527], [5.974, 0.023, -11.479], [2.011, 12.018, -11.5], [2.105, 4.12, -11.507], [5.932, 7.932, -11.483], [2.182, 7.833, -11.284], [5.874, 4.235, -11.262], [2.046, 10.004, -10.032], [5.982, 2.056, -10.031], [1.987, 2.021, -10.034], [6.035, 10.031, -10.016], [2.208, 5.933, -9.744], [5.849, 6.127, -9.727], [8.006, 2.02, -8.614], [0.024, 10.031, -8.61], [4.034, 10.056, -8.576], [3.988, 1.998, -8.586], [0.014, 6.024, -8.522], [4.021, 6.026, -8.209], [0.002, 12.049, -7.153], [4.014, 12.052, -7.124], [8.016, 3.968, -7.125], [0.021, 8.081, -7.125], [4.016, 3.892, -7.009], [4.013, 8.157, -7.005], [6.029, 0.001, -5.704], [6.044, 3.998, -5.66], [6.057, 8.042, -5.671], [2.002, 0.0, -5.702], [1.978, 4.003, -5.669], [1.988, 8.047, -5.656], [6.022, 10.037, -4.256], [6.022, 2.007, -4.256], [6.022, 6.022, -4.256], [2.007, 10.037, -4.256], [2.007, 2.007, -4.256], [2.007, 6.022, -4.256], [0.0, 10.037, -2.844], [0.0, 2.007, -2.844], [0.0, 6.022, -2.844], [4.015, 10.037, -2.844], [4.015, 2.007, -2.844], [4.015, 6.022, -2.844], [0.0, 0.0, -1.422], [8.029, 4.015, -1.422], [8.029, 8.029, -1.422], [4.015, 12.044, -1.422], [4.015, 4.015, -1.422], [4.015, 8.029, -1.422], [6.022, 0.0, 0.0], [6.022, 4.015, 0.0], [6.022, 8.029, 0.0], [2.007, 0.0, 0.0], [2.007, 4.015, 0.0], [2.007, 8.029, 0.0], [6.022, 10.037, 1.411], [6.022, 2.007, 1.411], [6.022, 6.022, 1.411], [2.007, 10.037, 1.411], [2.007, 2.007, 1.411], [2.007, 6.022, 1.411], [0.0, 10.037, 2.822], [0.0, 2.007, 2.822], [0.0, 6.022, 2.822], [4.015, 10.037, 2.822], [4.015, 2.007, 2.822], [4.015, 6.022, 2.822], [0.0, 0.0, 4.245], [8.029, 4.015, 4.245], [8.029, 8.029, 4.245], [4.015, 12.044, 4.245], [4.015, 4.015, 4.245], [4.015, 8.029, 4.245], [6.032, -0.054, 5.694], [6.022, 4.016, 5.654], [6.03, 8.092, 5.668], [2.001, -0.054, 5.718], [2.006, 3.961, 5.683], [2.0, 8.106, 5.676], [1.968, 6.047, 6.926], [6.061, 6.068, 6.977], [5.989, 1.987, 7.009], [1.967, 1.937, 7.112], [6.077, 10.019, 7.207], [1.989, 10.04, 7.233], [3.987, 6.096, 8.318], [0.022, 6.036, 8.427], [7.943, 1.907, 8.478], [4.016, 1.874, 8.47], [4.061, 10.028, 8.695], [0.0, 9.934, 8.791], [4.061, 4.009, 9.566], [7.823, 3.984, 9.728], [4.952, 7.892, 9.785], [4.799, 12.072, 9.997], [7.43, 0.039, 10.032], [7.425, 7.726, 10.204], [2.214, 6.891, 10.525], [2.035, 4.222, 10.949], [5.785, 4.464, 11.209], [3.811, 9.505, 11.344], [0.913, 9.98, 11.603], [1.002, 0.518, 11.851], [3.381, 11.87, 12.284], [5.355, 7.008, 12.468], [6.177, 0.339, 12.614], [2.959, 2.511, 12.807], [-0.01, 4.723, 12.641], [0.037, 7.503, 12.733], [6.432, 9.684, 12.844], [2.833, 5.448, 13.045], [2.65, 8.079, 13.016], [5.646, 3.003, 13.204], [0.212, 2.218, 13.43], [4.087, 10.105, 14.411], [4.248, 0.924, 14.806], [1.308, 0.081, 14.701], [6.85, 5.55, 15.001], [4.289, 4.318, 15.077], [1.476, 3.716, 15.048], [1.444, 6.412, 15.086], [4.225, 7.062, 15.106], [6.768, 8.303, 15.169], [6.629, 11.19, 15.217], [1.33, 9.314, 15.028], [6.722, 2.149, 15.552], [5.442, 6.321, 17.398], [0.152, 7.277, 17.382], [5.277, 0.096, 17.379], [0.239, 0.947, 17.357], [2.83, 8.392, 17.206], [5.383, 9.345, 17.339], [0.11, 4.384, 17.326], [2.769, 5.262, 17.297], [2.77, 2.203, 17.022], [5.353, 3.488, 17.52], [0.144, 10.269, 17.322], [2.774, 11.224, 16.903], [4.035, 4.325, 19.654], [6.834, 5.261, 19.596], [4.081, 10.226, 19.684], [6.886, 11.225, 19.553], [1.504, 6.309, 19.587], [4.102, 7.479, 19.541], [6.869, 2.242, 19.508], [1.485, 3.203, 19.446], [1.615, 0.245, 19.53], [4.098, 1.553, 19.519], [6.823, 8.291, 19.603], [1.465, 9.158, 19.566]]}, "structure_relaxed_in_r2scan": {"lattice_angstrom": [[8.029, 0.0, 0.0], [0.0, 12.044, 0.0], [-2.552, -5.774, 37.63]], "species": ["Sc", "Sc", "Sc", "Sc", "Sc", "Sc", "Pd", "Pd", "Pd", "Pd", "Pd", "Pd", "Pd", "Pd", "Pd", "Pd", "Pd", "Sc", "Sc", "Pd", "Sc", "Sc", "Sc", "Sc", "Sc", "As", "As", "As", "As", "As", "As", "Al", "Al", "Al", "Al", "Al", "Al", "As", "As", "As", "As", "As", "As", "Ga", "Ga", "Ga", "Ga", "Ga", "Ga", "As", "As", "As", "As", "As", "As", "Al", "Al", "Al", "Al", "Al", "Al", "As", "As", "As", "As", "As", "As", "Ga", "Ga", "Ga", "Ga", "Ga", "Ga", "As", "As", "As", "As", "As", "As", "Al", "Al", "Al", "Al", "Al", "Al", "As", "As", "As", "As", "As", "As", "Ga", "Ga", "Ga", "Ga", "Ga", "Ga", "As", "As", "As", "As", "As", "As", "Al", "Al", "Al", "Al", "Al", "Al", "As", "As", "As", "As", "As", "As", "Ga", "Ga", "Ga", "Ga", "Ga", "Ga", "Sc", "As", "As", "Pd", "Sc", "Pd", "As", "Sc", "Sc", "Sc", "Sc", "Pd", "As", "Pd", "As", "Pd", "As", "Sc", "Pd", "Sc", "Pd", "Sc", "Pd", "Sc", "Pd", "Sc", "Pd", "Pd", "Sc", "Sc", "Pd", "Sc", "Pd", "Sc", "Pd", "Sc", "Pd", "Sc", "Pd", "Sc", "Pd", "Sc", "Pd", "Sc", "Pd", "Sc", "Pd", "Sc", "Pd", "Sc", "Pd", "Sc", "Pd"], "cartesian_positions_angstrom": [[7.994, 6.056, -15.974], [2.711, 10.08, -15.837], [5.286, 1.933, -15.744], [2.726, 3.997, -15.831], [8.004, 0.013, -15.779], [5.285, 8.079, -15.773], [7.934, 9.189, -15.749], [0.102, 2.836, -15.714], [2.752, 6.866, -15.759], [5.219, 5.233, -15.624], [5.344, 11.084, -15.582], [2.647, 0.945, -15.637], [6.8, 7.07, -13.782], [1.241, 5.014, -13.812], [4.04, 9.053, -13.693], [3.919, 3.085, -13.698], [6.832, 1.128, -13.658], [6.66, 4.002, -13.758], [1.378, 8.05, -13.767], [1.203, 10.916, -13.709], [3.995, -0.005, -13.289], [6.677, 10.031, -13.265], [1.362, 2.017, -13.28], [4.033, 6.03, -12.848], [0.004, 6.025, -11.569], [5.986, 0.013, -11.476], [1.995, 12.027, -11.49], [2.125, 4.128, -11.474], [5.91, 7.92, -11.452], [2.17, 7.819, -11.266], [5.875, 4.23, -11.256], [2.046, 9.992, -10.064], [5.982, 2.054, -10.058], [1.994, 2.031, -10.05], [6.03, 10.015, -10.036], [2.194, 5.934, -9.738], [5.855, 6.112, -9.724], [8.006, 2.013, -8.617], [0.026, 10.032, -8.616], [4.027, 10.049, -8.582], [3.994, 1.997, -8.585], [0.011, 6.023, -8.504], [4.019, 6.023, -8.217], [0.001, 12.045, -7.168], [4.014, 12.046, -7.139], [8.012, 3.966, -7.135], [0.022, 8.08, -7.134], [4.017, 3.898, -7.022], [4.012, 8.147, -7.02], [6.028, 0.001, -5.702], [6.042, 3.996, -5.655], [6.056, 8.043, -5.668], [2.001, 0.0, -5.701], [1.975, 4.001, -5.668], [1.988, 8.048, -5.652], [6.022, 10.037, -4.256], [6.022, 2.007, -4.256], [6.022, 6.022, -4.256], [2.007, 10.037, -4.256], [2.007, 2.007, -4.256], [2.007, 6.022, -4.256], [0.0, 10.037, -2.844], [0.0, 2.007, -2.844], [0.0, 6.022, -2.844], [4.015, 10.037, -2.844], [4.015, 2.007, -2.844], [4.015, 6.022, -2.844], [0.0, 0.0, -1.422], [8.029, 4.015, -1.422], [8.029, 8.029, -1.422], [4.015, 12.044, -1.422], [4.015, 4.015, -1.422], [4.015, 8.029, -1.422], [6.022, 0.0, 0.0], [6.022, 4.015, 0.0], [6.022, 8.029, 0.0], [2.007, 0.0, 0.0], [2.007, 4.015, 0.0], [2.007, 8.029, 0.0], [6.022, 10.037, 1.411], [6.022, 2.007, 1.411], [6.022, 6.022, 1.411], [2.007, 10.037, 1.411], [2.007, 2.007, 1.411], [2.007, 6.022, 1.411], [0.0, 10.037, 2.822], [0.0, 2.007, 2.822], [0.0, 6.022, 2.822], [4.015, 10.037, 2.822], [4.015, 2.007, 2.822], [4.015, 6.022, 2.822], [0.0, 0.0, 4.245], [8.029, 4.015, 4.245], [8.029, 8.029, 4.245], [4.015, 12.044, 4.245], [4.015, 4.015, 4.245], [4.015, 8.029, 4.245], [6.028, -0.055, 5.673], [6.02, 4.014, 5.64], [6.028, 8.093, 5.646], [2.001, -0.055, 5.7], [2.005, 3.954, 5.664], [2.002, 8.104, 5.665], [1.98, 6.038, 6.931], [6.065, 6.07, 6.97], [5.988, 1.985, 7.019], [1.973, 1.938, 7.12], [6.072, 10.015, 7.203], [1.998, 10.036, 7.248], [4.0, 6.095, 8.284], [0.028, 6.047, 8.392], [7.947, 1.921, 8.478], [4.019, 1.872, 8.484], [4.065, 9.995, 8.662], [-0.005, 9.933, 8.739], [4.064, 4.024, 9.569], [7.848, 4.01, 9.713], [4.97, 7.822, 9.856], [4.782, 12.012, 9.993], [7.438, 0.014, 10.017], [7.482, 7.758, 10.178], [2.322, 6.92, 10.577], [2.031, 4.219, 10.945], [5.814, 4.496, 11.186], [3.805, 9.547, 11.288], [0.959, 9.98, 11.694], [0.976, 0.53, 11.827], [3.347, 11.898, 12.296], [5.362, 7.013, 12.512], [6.15, 0.375, 12.638], [2.931, 2.508, 12.866], [-0.017, 4.73, 12.684], [0.067, 7.5, 12.732], [6.411, 9.697, 12.821], [2.831, 5.435, 13.056], [2.684, 8.087, 13.029], [5.585, 3.015, 13.197], [0.19, 2.203, 13.436], [4.08, 10.128, 14.418], [4.216, 0.943, 14.826], [1.287, 0.098, 14.751], [6.839, 5.578, 15.009], [4.283, 4.342, 15.116], [1.472, 3.692, 15.09], [1.431, 6.401, 15.098], [4.203, 7.079, 15.099], [6.806, 8.328, 15.158], [6.611, 11.214, 15.192], [1.379, 9.298, 15.009], [6.68, 2.146, 15.549], [5.457, 6.336, 17.384], [0.135, 7.302, 17.372], [5.281, 0.088, 17.383], [0.267, 0.952, 17.336], [2.819, 8.39, 17.236], [5.389, 9.334, 17.312], [0.1, 4.359, 17.353], [2.761, 5.272, 17.295], [2.794, 2.191, 17.055], [5.373, 3.491, 17.537], [0.143, 10.283, 17.315], [2.793, 11.211, 16.887], [4.029, 4.354, 19.643], [6.8, 5.28, 19.613], [4.099, 10.228, 19.689], [6.86, 11.228, 19.559], [1.465, 6.314, 19.593], [4.095, 7.446, 19.534], [6.864, 2.232, 19.535], [1.47, 3.19, 19.469], [1.611, 0.24, 19.521], [4.11, 1.576, 19.542], [6.808, 8.292, 19.589], [1.479, 9.188, 19.547]]}}, {"contact_face": "(110)", "contact_strains_percent": [5.6, -0.5], "area_angstrom2": 96.7, "formula": "Al24As54Ga24Pd37Sc38", "electron_barrier_eV": 0.71, "hole_barrier_eV": 1.03, "interface_energy_J_per_m2": 0.23, "rough_electron_barriers_at_the_semiconductors_upper_and_lower_faces_from_the_field_in_its_middle_eV": [0.8, 0.61], "k_mesh": [6, 2, 1], "largest_force_eV_per_angstrom": 0.051, "relaxation_settled": true, "thickest_mixed_layer_angstrom": 0.2, "contact_atoms": 75, "contact_atoms_over_3.6_angstrom_from_the_semiconductors": 48, "structure_from_the_learned_potential": {"lattice_angstrom": [[4.015, 4.015, 0.0], [-12.044, 12.044, 0.0], [-2.71, 2.842, 38.327]], "species": ["Sc", "Sc", "Sc", "Sc", "Sc", "Sc", "Pd", "Pd", "Pd", "Pd", "Pd", "Pd", "Pd", "Pd", "Pd", "Pd", "Pd", "Pd", "Sc", "Sc", "Sc", "Sc", "Sc", "Sc", "As", "As", "As", "Sc", "Pd", "As", "As", "As", "Al", "Al", "Al", "Al", "Al", "Al", "As", "As", "As", "As", "As", "As", "Ga", "Ga", "Ga", "Ga", "Ga", "Ga", "As", "As", "As", "As", "As", "As", "Al", "Al", "Al", "Al", "Al", "Al", "As", "As", "As", "As", "As", "As", "Ga", "Ga", "Ga", "Ga", "Ga", "Ga", "As", "As", "As", "As", "As", "As", "Al", "Al", "Al", "Al", "Al", "Al", "As", "As", "As", "As", "As", "As", "Ga", "Ga", "Ga", "Ga", "Ga", "Ga", "As", "As", "As", "As", "As", "As", "Al", "Al", "Al", "Al", "Al", "Al", "As", "As", "As", "As", "As", "As", "Ga", "Ga", "Ga", "Ga", "Ga", "Ga", "Sc", "As", "As", "As", "As", "As", "As", "Sc", "Sc", "Sc", "Sc", "Sc", "Pd", "Sc", "Pd", "Pd", "Pd", "Pd", "Pd", "Pd", "Pd", "Pd", "Pd", "Sc", "Pd", "Sc", "Sc", "Sc", "Sc", "Pd", "Sc", "Sc", "Pd", "Sc", "Pd", "Sc", "Pd", "Sc", "Pd", "Sc", "Pd", "Sc", "Pd", "Sc", "Pd", "Sc", "Pd", "Sc", "Pd", "Sc", "Pd", "Sc", "Pd", "Sc", "Pd"], "cartesian_positions_angstrom": [[-5.192, 8.801, -15.947], [0.85, 2.808, -15.841], [-8.559, 9.449, -15.853], [-2.524, 3.511, -15.844], [-7.849, 14.165, -15.881], [-1.834, 8.139, -15.76], [-3.179, 10.794, -15.769], [2.828, 4.873, -15.736], [-6.498, 11.412, -15.741], [-0.566, 5.57, -15.681], [-3.862, 6.113, -15.677], [-9.893, 12.176, -15.639], [-6.733, 9.17, -13.846], [-0.951, 3.127, -13.806], [-3.666, 8.601, -13.837], [-9.362, 14.591, -13.78], [-6.394, 13.744, -13.756], [-0.024, 7.756, -13.602], [1.058, 5.081, -13.436], [0.481, 0.637, -13.384], [-4.756, 11.226, -13.391], [-8.216, 11.602, -13.395], [-5.545, 6.358, -13.351], [-2.251, 5.97, -13.306], [-1.975, 3.925, -11.615], [-1.707, 8.044, -11.565], [-6.611, 8.127, -11.504], [-8.005, 14.108, -11.447], [-4.165, 7.582, -11.379], [2.171, 3.947, -11.333], [-6.174, 12.165, -11.343], [-9.978, 12.056, -11.22], [-2.06, 6.0, -10.101], [-5.938, 6.054, -10.089], [-2.032, 2.038, -10.003], [-6.052, 10.05, -10.009], [1.812, 2.029, -9.749], [-9.816, 10.043, -9.73], [-3.973, 9.99, -8.655], [-0.051, 6.033, -8.622], [-3.997, 6.027, -8.579], [-8.024, 14.067, -8.495], [-0.152, 2.06, -8.416], [-7.878, 10.021, -8.37], [-0.024, 8.02, -7.141], [-3.986, 8.03, -7.141], [-3.966, 11.934, -7.094], [-0.042, 4.115, -7.074], [-0.029, 0.017, -7.054], [-8.004, 12.064, -7.032], [-5.978, 12.044, -5.67], [-10.043, 12.05, -5.672], [-2.007, 8.032, -5.691], [-5.982, 8.015, -5.686], [1.977, 4.016, -5.668], [-2.046, 4.022, -5.68], [-6.022, 10.037, -4.256], [-10.037, 10.037, -4.256], [-2.007, 6.022, -4.256], [-6.022, 6.022, -4.256], [2.007, 2.007, -4.256], [-2.007, 2.007, -4.256], [-4.015, 10.037, -2.844], [-8.029, 10.037, -2.844], [0.0, 6.022, -2.844], [-4.015, 6.022, -2.844], [-8.029, 14.051, -2.844], [0.0, 2.007, -2.844], [-8.029, 8.029, -1.422], [-8.029, 12.044, -1.422], [-4.015, 4.015, -1.422], [-4.015, 8.029, -1.422], [0.0, 0.0, -1.422], [0.0, 4.015, -1.422], [-6.022, 12.044, 0.0], [-10.037, 12.044, 0.0], [-2.007, 8.029, 0.0], [-6.022, 8.029, 0.0], [2.007, 4.015, 0.0], [-2.007, 4.015, 0.0], [-6.022, 10.037, 1.411], [-10.037, 10.037, 1.411], [-2.007, 6.022, 1.411], [-6.022, 6.022, 1.411], [2.007, 2.007, 1.411], [-2.007, 2.007, 1.411], [-4.015, 10.037, 2.822], [-8.029, 10.037, 2.822], [0.0, 6.022, 2.822], [-4.015, 6.022, 2.822], [-8.029, 14.051, 2.822], [0.0, 2.007, 2.822], [-8.029, 8.029, 4.245], [-8.029, 12.044, 4.245], [-4.015, 4.015, 4.245], [-4.015, 8.029, 4.245], [0.0, 0.0, 4.245], [0.0, 4.015, 4.245], [-6.005, 12.013, 5.652], [-10.034, 12.053, 5.659], [-2.01, 8.024, 5.675], [-6.029, 8.021, 5.672], [2.004, 4.032, 5.692], [-2.016, 3.984, 5.711], [-9.966, 10.018, 6.998], [1.956, 2.014, 7.068], [-2.038, 6.018, 7.082], [-2.057, 10.032, 7.079], [-6.001, 10.02, 7.08], [-1.982, 1.985, 7.181], [-7.975, 13.968, 8.339], [-4.062, 6.146, 8.476], [-0.06, 6.065, 8.529], [-8.007, 10.061, 8.48], [0.03, 2.087, 8.596], [-4.038, 10.032, 8.547], [-11.83, 11.913, 9.688], [-4.07, 4.165, 9.82], [-7.951, 12.088, 9.871], [-8.034, 8.071, 9.893], [-4.054, 8.054, 10.027], [-0.372, 5.542, 10.922], [0.247, 2.495, 11.25], [-9.943, 12.258, 11.32], [-6.0, 12.238, 11.358], [-2.025, 7.828, 11.442], [2.658, 3.803, 11.538], [-6.14, 7.929, 11.448], [-2.309, 3.697, 11.539], [-7.946, 11.385, 13.061], [-5.224, 6.08, 13.145], [-4.483, 10.936, 13.119], [1.49, 5.373, 13.199], [-1.772, 5.76, 13.325], [-9.234, 13.96, 13.326], [-11.462, 12.127, 13.55], [-6.031, 13.619, 13.518], [-6.423, 8.999, 13.661], [-3.305, 8.288, 13.69], [0.254, 7.795, 13.79], [-0.35, 3.139, 13.824], [-9.48, 11.806, 15.457], [-2.915, 10.61, 15.555], [-6.229, 11.195, 15.553], [-3.616, 6.038, 15.665], [1.406, 2.718, 15.606], [-0.105, 5.434, 15.679], [-8.292, 9.238, 15.617], [-7.558, 13.766, 15.679], [-4.935, 8.6, 15.764], [-1.587, 8.022, 15.761], [3.052, 4.984, 15.733], [-2.165, 3.463, 15.839], [-4.572, 10.97, 17.905], [-6.628, 8.965, 18.04], [-5.254, 6.305, 18.002], [-3.228, 8.29, 18.054], [-7.929, 11.572, 17.953], [-5.895, 13.575, 17.966], [1.481, 4.99, 17.984], [-0.422, 2.971, 17.998], [-11.224, 12.314, 17.771], [-9.225, 14.307, 18.015], [-1.877, 5.706, 17.981], [0.085, 7.708, 18.034], [-4.91, 8.657, 20.276], [-2.957, 10.67, 20.22], [-1.565, 7.996, 20.316], [-3.525, 5.92, 20.217], [-8.256, 9.272, 20.27], [-6.164, 11.263, 20.172], [1.138, 2.608, 20.258], [3.238, 4.572, 20.126], [-7.551, 14.0, 20.196], [-9.675, 12.048, 20.148], [-2.182, 3.305, 20.246], [-0.221, 5.352, 20.178]]}, "structure_relaxed_in_r2scan": {"lattice_angstrom": [[4.015, 4.015, 0.0], [-12.044, 12.044, 0.0], [-2.733, 2.773, 38.249]], "species": ["Sc", "Sc", "Sc", "Sc", "Sc", "Sc", "Pd", "Pd", "Pd", "Pd", "Pd", "Pd", "Pd", "Pd", "Pd", "Pd", "Pd", "Pd", "Sc", "Sc", "Sc", "Sc", "Sc", "Sc", "As", "As", "As", "Sc", "Pd", "As", "As", "As", "Al", "Al", "Al", "Al", "Al", "Al", "As", "As", "As", "As", "As", "As", "Ga", "Ga", "Ga", "Ga", "Ga", "Ga", "As", "As", "As", "As", "As", "As", "Al", "Al", "Al", "Al", "Al", "Al", "As", "As", "As", "As", "As", "As", "Ga", "Ga", "Ga", "Ga", "Ga", "Ga", "As", "As", "As", "As", "As", "As", "Al", "Al", "Al", "Al", "Al", "Al", "As", "As", "As", "As", "As", "As", "Ga", "Ga", "Ga", "Ga", "Ga", "Ga", "As", "As", "As", "As", "As", "As", "Al", "Al", "Al", "Al", "Al", "Al", "As", "As", "As", "As", "As", "As", "Ga", "Ga", "Ga", "Ga", "Ga", "Ga", "Sc", "As", "As", "As", "As", "As", "As", "Sc", "Sc", "Sc", "Sc", "Sc", "Pd", "Sc", "Pd", "Pd", "Pd", "Pd", "Pd", "Pd", "Pd", "Pd", "Pd", "Sc", "Pd", "Sc", "Sc", "Sc", "Sc", "Pd", "Sc", "Sc", "Pd", "Sc", "Pd", "Sc", "Pd", "Sc", "Pd", "Sc", "Pd", "Sc", "Pd", "Sc", "Pd", "Sc", "Pd", "Sc", "Pd", "Sc", "Pd", "Sc", "Pd", "Sc", "Pd"], "cartesian_positions_angstrom": [[-5.197, 8.82, -15.883], [0.831, 2.86, -15.821], [-8.488, 9.51, -15.846], [-2.559, 3.531, -15.824], [-7.805, 14.178, -15.948], [-1.865, 8.146, -15.772], [-3.15, 10.793, -15.73], [2.821, 4.901, -15.734], [-6.468, 11.468, -15.723], [-0.565, 5.536, -15.672], [-3.885, 6.106, -15.606], [-9.856, 12.242, -15.68], [-6.636, 9.302, -13.754], [-0.993, 3.104, -13.776], [-3.658, 8.651, -13.78], [-9.296, 14.596, -13.844], [-6.394, 13.832, -13.811], [-0.025, 7.748, -13.571], [1.077, 5.054, -13.439], [0.494, 0.673, -13.398], [-4.722, 11.347, -13.399], [-8.196, 11.642, -13.411], [-5.549, 6.297, -13.335], [-2.231, 5.954, -13.346], [-2.009, 3.908, -11.594], [-1.751, 8.019, -11.542], [-6.642, 8.113, -11.479], [-8.005, 14.116, -11.5], [-4.206, 7.583, -11.363], [2.178, 3.962, -11.295], [-6.216, 12.12, -11.301], [-9.981, 12.052, -11.234], [-2.05, 5.986, -10.101], [-5.947, 6.036, -10.086], [-2.027, 2.026, -9.989], [-6.073, 10.036, -9.993], [1.812, 2.023, -9.758], [-9.824, 10.033, -9.746], [-3.976, 9.979, -8.646], [-0.052, 6.018, -8.605], [-3.996, 5.996, -8.572], [-8.026, 14.065, -8.506], [-0.143, 2.055, -8.408], [-7.897, 10.007, -8.361], [-0.023, 8.005, -7.136], [-3.991, 8.006, -7.148], [-3.981, 11.931, -7.091], [-0.036, 4.098, -7.07], [-0.029, 0.008, -7.065], [-8.012, 12.064, -7.046], [-5.992, 12.041, -5.663], [-10.045, 12.05, -5.668], [-2.011, 8.028, -5.685], [-5.989, 8.012, -5.683], [1.982, 4.016, -5.66], [-2.043, 4.02, -5.67], [-6.022, 10.037, -4.256], [-10.037, 10.037, -4.256], [-2.007, 6.022, -4.256], [-6.022, 6.022, -4.256], [2.007, 2.007, -4.256], [-2.007, 2.007, -4.256], [-4.015, 10.037, -2.844], [-8.029, 10.037, -2.844], [0.0, 6.022, -2.844], [-4.015, 6.022, -2.844], [-8.029, 14.051, -2.844], [0.0, 2.007, -2.844], [-8.029, 8.029, -1.422], [-8.029, 12.044, -1.422], [-4.015, 4.015, -1.422], [-4.015, 8.029, -1.422], [0.0, 0.0, -1.422], [0.0, 4.015, -1.422], [-6.022, 12.044, 0.0], [-10.037, 12.044, 0.0], [-2.007, 8.029, 0.0], [-6.022, 8.029, 0.0], [2.007, 4.015, 0.0], [-2.007, 4.015, 0.0], [-6.022, 10.037, 1.411], [-10.037, 10.037, 1.411], [-2.007, 6.022, 1.411], [-6.022, 6.022, 1.411], [2.007, 2.007, 1.411], [-2.007, 2.007, 1.411], [-4.015, 10.037, 2.822], [-8.029, 10.037, 2.822], [0.0, 6.022, 2.822], [-4.015, 6.022, 2.822], [-8.029, 14.051, 2.822], [0.0, 2.007, 2.822], [-8.029, 8.029, 4.245], [-8.029, 12.044, 4.245], [-4.015, 4.015, 4.245], [-4.015, 8.029, 4.245], [0.0, 0.0, 4.245], [0.0, 4.015, 4.245], [-6.005, 12.018, 5.65], [-10.033, 12.051, 5.659], [-2.01, 8.027, 5.664], [-6.031, 8.028, 5.665], [2.007, 4.031, 5.687], [-2.009, 3.983, 5.691], [-9.973, 10.019, 7.026], [1.964, 2.012, 7.089], [-2.013, 6.015, 7.076], [-2.045, 10.036, 7.08], [-6.003, 10.027, 7.09], [-1.972, 1.992, 7.184], [-7.982, 13.964, 8.372], [-4.04, 6.156, 8.454], [-0.039, 6.064, 8.506], [-8.003, 10.066, 8.504], [0.041, 2.08, 8.602], [-4.028, 10.035, 8.546], [-11.807, 11.918, 9.72], [-4.08, 4.163, 9.788], [-7.967, 12.086, 9.916], [-8.018, 8.065, 9.903], [-4.022, 8.045, 10.03], [-0.225, 5.575, 10.944], [0.188, 2.587, 11.287], [-9.946, 12.118, 11.376], [-5.988, 12.192, 11.357], [-1.992, 7.818, 11.422], [2.622, 3.825, 11.52], [-6.115, 7.858, 11.429], [-2.348, 3.625, 11.491], [-7.876, 11.561, 13.193], [-5.244, 6.072, 13.176], [-4.447, 10.966, 13.149], [1.478, 5.386, 13.237], [-1.779, 5.702, 13.24], [-9.263, 14.028, 13.319], [-11.516, 12.235, 13.594], [-5.994, 13.89, 13.27], [-6.419, 9.164, 13.533], [-3.326, 8.257, 13.65], [0.192, 7.809, 13.712], [-0.313, 3.155, 13.854], [-9.517, 11.885, 15.472], [-2.958, 10.557, 15.531], [-6.197, 11.215, 15.528], [-3.65, 6.02, 15.614], [1.471, 2.77, 15.654], [-0.112, 5.478, 15.66], [-8.291, 9.268, 15.555], [-7.487, 13.802, 15.604], [-5.009, 8.573, 15.681], [-1.64, 7.974, 15.723], [3.051, 5.104, 15.75], [-2.211, 3.533, 15.765], [-4.601, 10.946, 17.862], [-6.65, 8.906, 17.98], [-5.29, 6.285, 17.933], [-3.299, 8.277, 17.987], [-7.92, 11.548, 17.876], [-5.889, 13.559, 17.877], [1.511, 5.049, 17.99], [-0.51, 3.15, 17.958], [-11.261, 12.266, 17.747], [-9.149, 14.118, 17.93], [-1.884, 5.713, 17.953], [0.114, 7.717, 17.996], [-4.956, 8.616, 20.222], [-2.976, 10.617, 20.185], [-1.604, 8.005, 20.247], [-3.569, 5.949, 20.18], [-8.272, 9.251, 20.222], [-6.219, 11.231, 20.139], [1.101, 2.544, 20.138], [3.273, 4.376, 20.112], [-7.552, 13.907, 20.183], [-9.656, 11.924, 20.093], [-2.177, 3.327, 20.229], [-0.256, 5.444, 20.164]]}}], "notes_on_the_results": {"notes": ["in cells 1, 2, 3 and 4 the two interfaces together are rich in the semiconductor's anions, as the search could choose among a face's endings and add atoms; a real contact with fewer to draw on could have another barrier", "in 3 of its 4 cells the two crystals have mixed, so the interface isn't abrupt: the barrier there is that of the mixed layer found, and not of the contact's own crystal and face, and the interface energy includes the heat of that reaction, as far as this thin cell and short search let it go", "the search could add or remove atoms at the chemical potentials given, as if from a reservoir, and the interface energy includes what that gained; had the two crystals been their only source, with pure elements left over or the alloy's proportions shifted, the same cells would give 0.65 J/m², or less if those elements reacted in turn", "along (001) this ordered alloy is a stack of pure planes, and the search tried only three of each face's four endings, so which parent compound's layer meets the contact, and a surplus of up to a plane, may come from that limit or from only a slight preference"]}, "run_times": ["structure search with the learned potential PET-MAD, 4 runs (156 to 177 atoms): 549 to 749 s each on 16 vCPUs (AMD EPYC, Intel Xeon).", "r²SCAN relaxation in our DFT code, 4 runs (156 to 177 atoms): 197 to 424 s each on 16 vCPUs (AMD EPYC, Intel Xeon).", "r²SCAN single point in our DFT code (168 atoms): 200 s on 60 vCPUs (AMD EPYC).", "r²SCAN single point in our DFT code, 3 runs (156 to 177 atoms): 160 to 376 s each on 60 vCPUs (AMD EPYC, Intel Xeon)."]}